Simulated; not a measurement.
{"formula": "Nd2NiO4", "space_group": "I4/mmm", "property": "band gap and magnetic moments under pressure", "method": {"name": "r²SCAN+U (U = 2.4 eV on Ni), from cells of slightly less and more volume with the shape and atoms relaxed, at 0 K", "program": "our DFT code", "known_error": "In our tests of r²SCAN on nine mostly stiff crystals without moments, the gap's dE/d ln V was on average 1.0 eV from the measured one and its dE/dP 7 meV per GPa, though a soft crystal's error per GPa can be many times that, and those tests say nothing of a magnet's slopes; none of those tests used our PAW files with 4f in the core."}, "notes": ["With 4f held in the core, the band edges are those of the other electrons, and the real crystal may have a 4f level between them.", "The remaining notes are on the crystal's structure and ground state.", "Nd is calculated as trivalent, with its 4f electrons held in the core, so their moment and levels are left out. Its PAW file is pslibrary's, regenerated with an added f projector that was set by agreement with VASP.", "In our tests on oxides of divalent Mn or Ni, the gap in r²SCAN with a U was mostly too narrow, by up to 1.8 eV.", "r²SCAN+U can choose the wrong magnetic order, or give one to a crystal that really has none."], "caution": "The crystal's structure or ground state is in some doubt; see the notes after the results.", "values": {"gap_slope_with_pressure_meV_per_GPa": -35.2, "gap_slope_with_log_volume_eV": 5.96, "least_direct_gap_slope_with_log_volume_eV": 4.62, "log_moment_slope_with_log_volume": 0.12, "hydrostatic_bulk_modulus_GPa": 170}, "structure": {"cell": {"a": 3.832, "c": 12.301}, "sites": [["Nd", "4e", 0, 0, 0.3646], ["Ni", "2a", 0, 0, 0], ["O", "4c", 0, 0.5, 0], ["O", "4e", 0, 0, 0.1776]], "relaxed_in": "r²SCAN+U (U = 2.4 eV on Ni)", "starting_structure": "a calculated one from the Materials Project"}, "ground_state": {"method": "r²SCAN+U", "program": "our DFT code", "energy_above_hull_meV_per_atom": 46, "band_gap_eV": 1.52, "magnetic_order_without_4f_moments": "antiferromagnetic"}, "notes_on_the_results": {"notes": ["With 2% less and more volume (steps of 0.02 in ln V), and the shape and atoms relaxed, in the same magnetic order, the pressure changes by +3.54 and −3.24 GPa, which is a bulk modulus of 170 GPa. Each 1% of volume changes a by 0.36% and c by 0.27%.", "The r²SCAN+U gap changes by −122 meV when squeezed and by +117 meV when stretched, so dE/d ln V is 5.96 eV and dE/dP is −35.2 meV per GPa.", "The least direct gap changes by −94 meV when squeezed and by +91 meV when stretched, so its dE/d ln V is 4.62 eV and its dE/dP is −27.2 meV per GPa.", "The integral of the spin density's size, which is 0.28 μB per atom, changes by −0.25% when squeezed and by +0.23% when stretched, so d ln m/d ln V is 0.12.", "The remaining notes are on the crystal's structure and ground state.", "Another structure of this formula, a measured one (COD 1006025) in space group Cmce, lies 17 meV per atom below the crystal."]}, "run_times": {"this_property": ["Our DFT code, r²SCAN+U relaxation in a fixed cell, 6 runs (14 atoms, 200 k-points, spin-polarised): from 13 s (2 steps) to 34 s (4 steps) on 16 vCPUs (Intel Xeon), summing to 2.4 min.", "Our DFT code, r²SCAN+U single point with band energies, 3 runs (14 atoms, 200 k-points, bands at 47 k-points, spin-polarised): 10 to 20 s each on 16 vCPUs (Intel Xeon), summing to 50 s.", "Together these used 51 vCPU-minutes."]}}